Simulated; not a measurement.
{"series": "Core levels after adsorption of the compounds MCl3 on Si(100)-(2×1), with one OH and one H on each dimer, and every OH on the same side of the row", "what_changes": "the central atom M", "about": "These values are gathered from the members' own records, and the series may have further members that aren't given here. A pair of members is compared in the methods that have both. The methods disagree on it if two put it in opposite orders, each by more than any stated margin, and it's otherwise too close to tell if one is within that margin. Signs are counted likewise. A percentage is null where the mean size is within the margin. Agreement between methods doesn't show that they're right.", "quantities": [{"quantity": "shift of the named atom's line from the free molecule's, in eV", "methods_and_checks": ["Plane-wave PAW DFT in VASP 6.6.1, as the difference of total energies with and without a core hole, corrected on a surface for the hole's periodic images. Each functional takes the same structure, which r²SCAN+rVV10 in our DFT code relaxed, mostly from a learned potential's proposal. Each element's binding energies are tied to one measured line, so the functionals' agreement on their size shows little, and it's their changes between members that test them. The runs have a frozen core, and on our test molecules r²SCAN's 2p shifts of Al, Si, P and S were on average 6 to 7% larger than all-electron PySCF's, by up to 0.6 eV, and some metals' were off by as large a share or more. A small shift whose initial- and final-state parts nearly cancel can be off by a larger one. A member with unlike atoms of an element gives the sort that its note names. Unless the quantity names an element, that atom can be of another element from one member to the next, as the one that binds comes first. Outside metals each face has its own zero, its vacuum level, so a change of binding energy between faces includes that of their potentials, and spectra wouldn't show it as it stands. Members can differ in their site and coverage, and their own records have the known errors."], "members": [{"member": "BCl3", "note": "1s of B in BCl3, bonded to 3 Cl, and to O of the surface; counted from free BCl3's B bonded to 3 Cl; its sort is unchecked against measurements", "r²SCAN": -2.35, "HSE06": -2.43, "PBEsol": -2.37}, {"member": "AlCl3", "note": "2p3/2 of Al in AlCl3, bonded to 3 Cl, and to O of the surface; counted from free AlCl3's Al bonded to 3 Cl; its sort is unchecked against measurements", "r²SCAN": -2.96, "HSE06": -3.0, "PBEsol": -3.01}, {"member": "InCl3", "note": "3d5/2 of In in InCl3, bonded to 3 Cl, and to O of the surface; counted from free InCl3's In bonded to 3 Cl; its own record has a doubt; its sort is unchecked against measurements. Its energy was slow to settle, probably as electrons drifted into a level that the hole pulls down, so every functional's value may include some or all of that transfer.", "r²SCAN": -2.85, "HSE06": -2.81, "PBEsol": -2.89}], "agreement": {"margin": 0.1, "all methods": {"on_each_member's_sign": {"agree": 3, "disagree": 0}, "on_each_pair's_order": {"agree": 3, "disagree": 0}}, "HSE06 against r²SCAN": {"on_each_member's_sign": {"agree": 3, "disagree": 0}, "on_each_pair's_order": {"agree": 3, "disagree": 0}, "mean_difference": -0.0267, "mean_absolute_difference_as_percent_of_the_mean_size": 2.0, "mean_absolute_difference_in_changes_between_members_as_percent_of_their_mean_size": 19.7}, "PBEsol against r²SCAN": {"on_each_member's_sign": {"agree": 3, "disagree": 0}, "on_each_pair's_order": {"agree": 3, "disagree": 0}, "mean_difference": -0.0367, "mean_absolute_difference_as_percent_of_the_mean_size": 1.3, "mean_absolute_difference_in_changes_between_members_as_percent_of_their_mean_size": 4.9}}}, {"quantity": "Cl 2p3/2 binding energy from the clean face's vacuum level, in eV", "methods_and_checks": ["Plane-wave PAW DFT in VASP 6.6.1, as the difference of total energies with and without a core hole, corrected on a surface for the hole's periodic images. Each functional takes the same structure, which r²SCAN+rVV10 in our DFT code relaxed, mostly from a learned potential's proposal. Each element's binding energies are tied to one measured line, so the functionals' agreement on their size shows little, and it's their changes between members that test them. The runs have a frozen core, and on our test molecules r²SCAN's 2p shifts of Al, Si, P and S were on average 6 to 7% larger than all-electron PySCF's, by up to 0.6 eV, and some metals' were off by as large a share or more. A small shift whose initial- and final-state parts nearly cancel can be off by a larger one. A member with unlike atoms of an element gives the sort that its note names. Unless the quantity names an element, that atom can be of another element from one member to the next, as the one that binds comes first. Outside metals each face has its own zero, its vacuum level, so a change of binding energy between faces includes that of their potentials, and spectra wouldn't show it as it stands. Members can differ in their site and coverage, and their own records have the known errors."], "members": [{"member": "BCl3", "note": "2p3/2 of Cl in BCl3, bonded to B; its sort is unchecked against measurements", "r²SCAN": 203.53, "HSE06": 203.53, "PBEsol": 203.52}, {"member": "AlCl3", "note": "2p3/2 of Cl in AlCl3, bonded to Al; its sort is unchecked against measurements", "r²SCAN": 203.49, "HSE06": 203.48, "PBEsol": 203.47}, {"member": "GaCl3", "note": "2p3/2 of Cl in GaCl3, bonded to Ga; its sort is unchecked against measurements", "r²SCAN": 203.57, "HSE06": 203.57, "PBEsol": 203.55}, {"member": "InCl3", "note": "2p3/2 of Cl in InCl3, bonded to In; its own record has a doubt; its sort is unchecked against measurements. Its energy was slow to settle, probably as electrons drifted into a level that the hole pulls down, so every functional's value may include some or all of that transfer.", "r²SCAN": 203.71, "HSE06": 203.74, "PBEsol": 203.68}], "agreement": {"margin": 0.1, "all methods": {"on_each_member's_sign": {"agree": 4, "disagree": 0}, "on_each_pair's_order": {"agree": 3, "disagree": 0, "too_close_to_tell": 3}}, "HSE06 against r²SCAN": {"on_each_member's_sign": {"agree": 4, "disagree": 0}, "on_each_pair's_order": {"agree": 3, "disagree": 0, "too_close_to_tell": 3}, "mean_difference": 0.005, "mean_absolute_difference_as_percent_of_the_mean_size": 0.0, "mean_absolute_difference_in_changes_between_members_as_percent_of_their_mean_size": 17.1}, "PBEsol against r²SCAN": {"on_each_member's_sign": {"agree": 4, "disagree": 0}, "on_each_pair's_order": {"agree": 3, "disagree": 0, "too_close_to_tell": 3}, "mean_difference": -0.02, "mean_absolute_difference_as_percent_of_the_mean_size": 0.0, "mean_absolute_difference_in_changes_between_members_as_percent_of_their_mean_size": 8.6}}}]}